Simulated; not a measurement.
{"formula": "CrTiSbO6", "space_group": "P4_2nm", "property": "lattice thermal conductivity", "of": {"temperature_K": 300}, "method": {"name": "the phonons' Boltzmann equation with three-phonon, four-phonon and isotope scattering but none by spins, and wave-like tunnelling between branches, on forces from r²SCAN+U", "program": "The DFT code, phono3py 4.13 and FourPhonon 1.3, with our own scripts for the force constants", "known_error": "In our test of r²SCAN near 300 K on 44 crystals that are bonded in three dimensions, it lay typically 13% above single crystals' measured values and 50% above polycrystals', and one in ten was off by a factor of 2. None of those was a metal or a magnet, or held hydrogen."}, "notes": ["The conductivity is a mean over directions, for the perfect lattice as it is at 0 K, whether or not that survives to this temperature.", "The force constants were fitted to the forces in 40 randomly displaced supercells, with Born charges found by perturbation theory with PBEsol+U, on the crystal as relaxed in that, with a U of 2.8 eV on Cr.", "The forces are those of the antiferromagnetic state that was calculated, at 0 K. Heat that the spins carry is left out, and so is their scattering of phonons. That scattering would lower the lattice's part, above all where the spins are disordered. In our test at 300 K, MnF₂, MnO and MnTe, and NiO and Fe₂O₃ with a U, came out at 0.7 to 1.4 times their measured conductivities, but Cr₂O₃ at 3.4 times.", "The strongest bonds set the cubic forces' share, which says little of a loosely held atom.", "The carriers' medians are weighted by the heat that each mode carries, and that of the free path needn't be the product of the other two. These medians follow whichever modes still carry the heat, so more scattering can raise them.", "Branches are counted from the lowest at each wavevector.", "The phonons' mesh has 405 wavevectors, and a listed mode's share of the heat is that of all its equivalent wavevectors together. The modes nearest Γ also stand for the longer waves that the mesh misses, so their shares, and those of the lowest frequencies, depend on the mesh.", "Tunnelling between branches is in the conductivity, and is left out of the shares of the heat and of the medians.", "The crystal is taken as perfectly ordered, and any mixing of its elements on one kind of site, as in a solid solution, would usually lower the conductivity, and greatly if their masses differ widely.", "The heat capacity and the diffusivity too are the vibrations' alone.", "Wavevectors q are in the reciprocal axes of the conventional cell.", "The values leave out spin–orbit coupling.", "The remaining notes are on the crystal's structure and ground state.", "In our tests on oxides, the gap in r²SCAN with a U missed measured ones by 0.5 eV on average, and was about as often too wide as too narrow.", "r²SCAN+U can choose the wrong magnetic order, or give one to a crystal that really has none."], "structure": {"cell": {"a": 4.607, "c": 9.083}, "sites": [["Cr", "2a", 0, 0, 0], ["Ti", "2a", 0, 0, 0.3299], ["Sb", "2a", 0, 0, 0.6663], ["O", "4c", 0.1941, 0.1941, 0.4986], ["O", "4c", 0.1945, 0.1945, 0.1693], ["O", "4c", 0.1961, 0.1961, 0.8324]], "relaxed_in": "r²SCAN+U (U = 1 eV on Cr and 1.4 eV on Ti)", "starting_structure": "a calculated one from the Materials Project"}, "values": {"conductivity_W_per_m_K": 22, "conductivity_by_axis_W_per_m_K": {"a": 21, "b": 21, "c": 24}, "isotopically_pure_conductivity_W_per_m_K": 22, "conductivity_in_100_nm_grains_W_per_m_K": 11, "conductivity_by_axis_within_one_100_nm_grain_W_per_m_K": {"a": 11, "b": 11, "c": 11}, "frequency_below_which_heat_is_carried_in_100_nm_grains_cm-1": {"50%": 126, "90%": 312}, "percent_of_heat_by_the_lowest_three_branches_in_100_nm_grains": 54, "lattice_thermal_diffusivity_mm2_per_s": 7.9, "isochoric_heat_capacity_MJ_per_m3_K": 2.78, "heat_carriers": {"median_free_path_nm": 99, "median_speed_km_per_s": 4.2, "median_lifetime_ps": 20, "percent_of_heat_capacity_that_carries_half_the_heat": 0.81}, "frequency_below_which_heat_is_carried_cm-1": {"50%": 89, "90%": 241}, "percent_of_heat_by_frequency_cm-1": {"0 to 50": 20, "50 to 100": 39, "100 to 150": 20, "150 to 200": 8, "200 to 250": 3, "250 to 300": 3, "300 to 350": 3, "over 350": 3}, "percent_of_heat_by_branch": {"1": 35, "2": 18, "3": 19, "4": 4, "5": 7, "6": 2, "7 to 54": 15}, "modes_that_carry_the_most_heat": [{"branch": 1, "at": "q = (1/9, 0, 0)", "equivalent_wavevectors": 4, "frequency_cm-1": 37, "speed_km_per_s": 4.5, "lifetime_ps": 140, "percent_of_heat": 5.5}, {"branch": 3, "at": "q = (1/9, 0, 1/5)", "equivalent_wavevectors": 8, "frequency_cm-1": 90, "speed_km_per_s": 8.1, "lifetime_ps": 25, "percent_of_heat": 5.1}, {"branch": 3, "at": "q = (0, 0, 1/5)", "equivalent_wavevectors": 2, "frequency_cm-1": 67, "speed_km_per_s": 9.0, "lifetime_ps": 66, "percent_of_heat": 4.5}, {"branch": 1, "at": "q = (1/9, 0, 1/5)", "equivalent_wavevectors": 8, "frequency_cm-1": 47, "speed_km_per_s": 4.2, "lifetime_ps": 67, "percent_of_heat": 3.7}, {"branch": 3, "at": "q = (1/9, 0, 0)", "equivalent_wavevectors": 4, "frequency_cm-1": 57, "speed_km_per_s": 7.0, "lifetime_ps": 39, "percent_of_heat": 3.6}, {"branch": 1, "at": "q = (1/9, 1/9, 1/5)", "equivalent_wavevectors": 8, "frequency_cm-1": 48, "speed_km_per_s": 3.8, "lifetime_ps": 75, "percent_of_heat": 3.0}, {"branch": 1, "at": "q = (0, 0, 1/5)", "equivalent_wavevectors": 2, "frequency_cm-1": 34, "speed_km_per_s": 4.6, "lifetime_ps": 150, "percent_of_heat": 2.6}, {"branch": 2, "at": "q = (0, 0, 1/5)", "equivalent_wavevectors": 2, "frequency_cm-1": 34, "speed_km_per_s": 4.6, "lifetime_ps": 150, "percent_of_heat": 2.6}], "heat_capacity_weighted_anharmonic_linewidth_percent_of_frequency": 1.0, "cubic_forces_at_classical_thermal_displacements_percent_of_harmonic": 13, "four_phonon_percent_of_heat_carrying_phonons_scattering": 3, "tunnelling_percent_of_conductivity": 2}, "ground_state": {"method": "r²SCAN+U", "program": "dft", "energy_above_hull_meV_per_atom": 2, "magnetic_order": "antiferromagnetic"}, "notes_on_the_results": {"notes": ["The conductivity would be 3% higher without four-phonon scattering, and 1% higher in the relaxation-time approximation.", "Our own correction for the longest sound waves, which phono3py's mesh samples poorly, gives 16% of the conductivity.", "The grains' walls are taken to scatter every phonon. The conductivity in grains includes 0.47 W/(m K) of tunnelling, which was calculated again with the walls' scattering added to the modes' widths. The values by axis within one grain include tunnelling.", "By the fitted force constants, the lowest optical mode at Γ is 114 cm⁻¹, moving the atoms mostly perpendicular to c, with 64% of its kinetic energy on Sb and 28% on Ti; and the lowest mode of the waves that double the cell, at Z, is 76 cm⁻¹, moving the atoms mostly perpendicular to c, with 46% of its kinetic energy on Sb, 22% on O, 20% on Ti and 12% on Cr. A mode can be low because its atoms are heavy, so these shares needn't show which atom is held most loosely.", "A separate calculation of its harmonic spectrum, by frozen waves, found no imaginary mode at its own wavevectors."]}, "run_times": {"this_property": ["Drawing of randomly displaced supercells: 4 s on 4 vCPUs (Intel Xeon).", "r²SCAN+U single point, 44 runs (spin-polarised): from 23 s (108 atoms, 4 k-points) to 2.0 min (180 atoms, 6 k-points) on 16 vCPUs, summing to 36 min.", "PBEsol+U single point (36 atoms, 32 k-points, spin-polarised): 33 s on 4 vCPUs (AMD EPYC).", "PBEsol+U single point (36 atoms, 100 k-points, spin-polarised): 17 s on 16 vCPUs (AMD EPYC).", "PBEsol+U relaxation (36 atoms, 32 k-points, spin-polarised, 6 steps): 18 s on 16 vCPUs (AMD EPYC).", "PBEsol+U single point with band energies, 2 runs (36 atoms, 100 k-points, spin-polarised): 29 s (bands at 10 k-points) and 42 s (bands at 40 k-points) on 16 vCPUs (AMD EPYC).", "PBEsol+U DFPT permittivity and Born charges with their ground state (36 atoms, 36 k-points, further k-points of its own for the field's response, spin-polarised): 78 s on 16 vCPUs (AMD EPYC).", "phono3py and FourPhonon, phonon Boltzmann transport with three-phonon scattering and randomly sampled four-phonon processes, after a fit of force constants to given forces (18 atoms, 405 three-phonon q-points): 2.4 min on 16 vCPUs (AMD EPYC).", "Together these used 11 vCPU-hours."]}}